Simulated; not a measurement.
{"formula": "LiTlNpS3", "space_group": "Cmcm", "property": "refractive index and optical absorption", "method": {"name": "r²SCAN by independent particles, moved to HSE06's gap, without excitons, local fields, phonons or spin–orbit coupling", "program": "dft", "known_error": "We have no test on magnets, and in our tests on 54 other crystals with direct gaps over 1.2 eV, it missed the refractive index measured below the gap by 3% on average."}, "notes": ["Spin–orbit coupling, which is left out, splits a partly filled f shell, and may change the gap and this spectrum markedly.", "The onsets share the error of HSE06's gap. We have no test on such magnets, and in our tests on four magnetic dioxides of actinides HSE06 missed the measured gap by 0.3 eV on average.", "The remaining notes are on the crystal's structure and ground state.", "A partly filled 5f shell has several states in r²SCAN, and a calculation can end in one that is up to 0.1 eV per atom above the lowest, with another gap and another ranking of the magnetic orders.", "The ground state's moments on neptunium are the spins alone, without the orbital moments that spin–orbit coupling brings. The real moments on neptunium, and their order, may be quite different, or they may vanish.", "r²SCAN puts the filled 5f levels of neptunium too high and the empty ones too low, so the real gap may be much wider than r²SCAN's.", "The ground state's two gaps alone don't show whether spin–orbit coupling has inverted the bands.", "r²SCAN can choose the wrong magnetic order, or give one to a crystal that really has none."], "caution": "Some of these results are doubtful; see the notes after them.", "structure": {"cell": {"a": 4.066, "b": 13.669, "c": 10.596}, "sites": [["Li", "4c", 0, 0.451, 0.25], ["Tl", "4c", 0, 0.7278, 0.25], ["Np", "4a", 0, 0, 0], ["S", "4c", 0, 0.05, 0.25], ["S", "8f", 0, 0.3754, 0.047]], "relaxed_in": "r²SCAN", "starting_structure": "a calculated one from the Open Quantum Materials Database"}, "values": {"refractive_index_at_long_wavelengths": 2.43, "electronic_permittivity": 5.89, "refractive_index_at_589_nm": 2.61, "refractive_index_at_589_nm_by_polarisation": {"along a": 2.77, "along b": 2.47, "along c": 2.6}, "birefringence_at_long_wavelengths": 0.186, "birefringence_at_589_nm": 0.298, "abbe_number": null, "onset_of_direct_absorption_at_1_per_μm_eV": 2.38, "onset_above_band_gap_eV": 0.39, "onset_of_direct_absorption_at_10_per_μm_eV": 3.42, "direct_absorption_at_589_nm_per_μm": 0, "efficiency_of_an_ideal_solar_cell_0.5_μm_thick_by_direct_absorption_percent": 13.0}, "ground_state": {"method": "r²SCAN", "program": "dft", "energy_above_hull_meV_per_atom": 3, "magnetic_order": "antiferromagnetic"}, "notes_on_the_results": {"notes": ["Every transition is moved up by 1.33 eV, which makes the least direct gap 2.08 eV, as in HSE06. The band gap in HSE06 is 2.00 eV, and without phonons nothing is absorbed between the two.", "The transition across r²SCAN's least direct gap is forbidden or nearly so: its Kane energy 2|p|²/m is under 0.01 eV. The first transition at that point whose mean Kane energy is 1 eV or more lies 1.75 eV higher.", "Direct absorption that is under 1 per μm, but can still matter in a thick piece, begins at the least direct gap of 2.08 eV.", "Some polarisation reaches 1 per μm at 2.28 eV, and at 2.80 eV all of them do, a spread of 0.51 eV. By axis, it is first reached at 2.28 eV along a, 2.80 eV along b and 2.38 eV along c.", "Up to 9 eV, the mean ε₂, smoothed by 0.1 eV, has a peak of 10 at 6.4 eV.", "The mean index rises by 0.2274 from 656 to 486 nm, for an Abbe number of 7.1, which doesn't count, since the crystal absorbs at or near those wavelengths.", "Sunlight (AM1.5G) offers 14.7 mA/cm² above the band gap of 2.00 eV, of which a film 500 nm thick on a mirror, with no reflection at its front, absorbs 8.4 by direct transitions. With only the radiative loss of a perfect absorber with that gap, a film's efficiency would be 13.0%. That is as uncertain as the absorption near the edge.", "The shift exceeds the gap that it corrects, so the strength of the absorption near the edge is uncertain. Where that absorption is strong, the index is uncertain too, even at long wavelengths. In a magnet one shift for all transitions is crude, and those within an ion's own shell, which colour many such crystals, are missing. With Tl and Np, spin–orbit coupling could lower the edge by anything from almost nothing to about 1.2 eV, and no value from this spectrum is corrected for that. If p, d or f levels of Tl and Np form a band edge, spin–orbit coupling mixes them, which can brighten a weak or forbidden transition, though not one that parity forbids, and can shrink the spread between polarisations. r²SCAN misplaces the f levels of Np, so the transitions from or to them are unreliable."]}, "run_times": {"this_property": ["HSE06 single point with band energies, with its SCF unconverged, 2 runs (24 atoms, 12 k-points, bands at 4 k-points, spin-polarised): 3.2 to 3.8 min each on 32 vCPUs (Intel Xeon).", "PBEsol+U single point, 2 runs (24 atoms, 6 k-points, spin-polarised): 31 s to 4.3 min each on 4 vCPUs (Intel Xeon).", "PBEsol+U search for the lowest filling of the orbitals (24 atoms, 6 k-points, spin-polarised, light settings): 14 min on 4 vCPUs (Intel Xeon).", "HSE06 single point with band energies (24 atoms, 12 k-points, bands at 4 k-points, spin-polarised): 8.7 min on 32 vCPUs (Intel Xeon).", "r²SCAN single point with independent-particle optics, 2 runs (24 atoms, 80 k-points, spin-polarised): 6.8 min (1 k-point for the optics, 84 empty bands) and 65 min (156 empty bands, k·p interpolation between the k-points) on 16 vCPUs (Intel Xeon).", "Together these used 29 vCPU-hours."]}}